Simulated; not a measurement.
{"formula": "Sc5Co4Zn", "space_group": "P4/mmm", "property": "Bader charges", "method": {"name": "r²SCAN, with Bader's analysis of the density", "program": "our DFT code", "known_error": "In our tests on over 100 crystals, our DFT code's and VASP's mean charges of an element differed by 0.01 e in the median, and by about 0.3 e at most, in perchlorates, where our DFT code's match a calculation with all the electrons."}, "notes": ["Sites are numbered by element in the order of the structure's list, and are given only where an element's atoms differ by 0.05 e or more.", "A Bader charge is not an oxidation state: in a salt it's usually smaller, and in an alloy it also counts how the atoms share the space.", "Our own script averages the atoms' charges, and gives any maximum of the density on a bond between two like atoms of a non-metal or metalloid to those atoms.", "Electrons between the atoms, as in an electride, count as an atom's unless the density has a maximum there.", "The remaining notes are on the crystal's structure and ground state.", "r²SCAN puts the magnetic metals Cr, Fe and Co too low in energy beside many of their compounds, so one that has been made can seem unstable, most of all where that element is among its competing phases.", "r²SCAN can give a metal moments that are too large, or that the real one lacks, and can choose the wrong order."], "values": {"mean_charges_e": {"Sc": 1.43, "Co": -1.49, "Zn": -1.18}, "charges_of_unlike_sites_e": {"Co1": -1.46, "Co2": -1.52}, "mean_basin_volumes_Å3": {"Sc": 11.1, "Co": 20.8, "Zn": 23.0}}, "structure": {"cell": {"a": 3.167, "c": 16.107}, "sites": [["Sc", "1a", 0, 0, 0], ["Sc", "2g", 0, 0, 0.193], ["Sc", "2g", 0, 0, 0.3856], ["Co", "2h", 0.5, 0.5, 0.0973], ["Co", "2h", 0.5, 0.5, 0.2938], ["Zn", "1d", 0.5, 0.5, 0.5]], "relaxed_in": "r²SCAN", "starting_structure": "a calculated one from the Open Quantum Materials Database"}, "ground_state": {"method": "r²SCAN", "program": "our DFT code", "energy_above_hull_meV_per_atom": 4, "magnetic_order": "antiferromagnetic"}, "run_times": {"this_property": ["Our DFT code, r²SCAN single point with Bader charges (20 atoms, 256 k-points, spin-polarised): 55 s on 16 vCPUs (AMD EPYC)."]}}